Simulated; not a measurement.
{"formula": "Na4GeSe4·14H2O", "space_group": "C2", "property": "orbital make-up of the electronic states", "method": {"name": "r²SCAN+rVV10, with Löwdin's projections of the states", "program": "our DFT code", "known_error": "In our tests on 61 crystals, our DFT code and VASP agreed within 0.05 eV on a centre and 1 point on a share nine times in ten, but another choice of orbitals often changes a share by 10 to 60% of itself, and typically moves a centre by 0.1 eV, or by 0.3 for an early metal's d and 0.7 for a metal's p."}, "notes": ["Our DFT code projects the states on free atoms' orbitals, made orthogonal by Löwdin's method, and our own script averages over energy, so counts and shares are approximate.", "A shell's centre is the mean energy of the middle 80% of its filled states, over all its element's atoms, and its marks are the means around their 10% and 90% points. Its count includes its share of the bonds, so a formally empty shell has one too.", "Energies are from the valence-band top, and states are counted down to −12 eV, or −17 for Ge 4s. A shell may have gaps between its marks, so its centre is a mean and needn't be a level. Weight in a distant band can pull a mark far out, and the centre too.", "The shares of the highest filled and the lowest empty state are means over any states that are degenerate with them. Those within 0.3 eV can differ, since a flatter band nearby can outweigh that state.", "The rest of the states lies in shells that aren't named, such as most elements' outer s, or in no orbital, as between the atoms. Most metals' empty p shells aren't projected on, so their neighbours' counts and shares take in part of that weight.", "These states are calculated without spin–orbit coupling, which would split Se 4p.", "The remaining notes are on the crystal's structure and ground state.", "The gap in r²SCAN+rVV10 is typically 20 to 30% too narrow, by our tests."], "caution": "Some of these results are doubtful; see the notes after them.", "values": {"filled_shells": {"Ge 4s": {"electrons_per_atom": 1.2, "centre_eV": -8.92, "lower_mark_eV": -12.8, "upper_mark_eV": -6.1}, "Ge 4p": {"electrons_per_atom": 2.3, "centre_eV": -4.68, "lower_mark_eV": -11.6, "upper_mark_eV": -2.4}, "O 2p": {"electrons_per_atom": 5.0, "centre_eV": -5.01, "lower_mark_eV": -8.5, "upper_mark_eV": -2.6}, "H 1s": {"electrons_per_atom": 0.4, "centre_eV": -7.84, "lower_mark_eV": -8.9, "upper_mark_eV": -4.1}, "Se 4p": {"electrons_per_atom": 4.8, "centre_eV": -0.92, "lower_mark_eV": -3.6, "upper_mark_eV": -0.1}}, "shares_within_0.3_eV_of_the_valence_band_top_percent": {"Se 4p": 89, "O 2p": 7, "H 1s": 3, "the rest": 1}, "shares_within_0.3_eV_of_the_conduction_band_bottom_percent": {"Se 4p": 44, "Ge 4s": 27, "H 1s": 10, "O 2p": 3, "Ge 4p": 1, "the rest": 15}, "shares_of_the_highest_filled_state_percent": {"Se 4p": 88, "O 2p": 8, "H 1s": 3, "the rest": 1}, "shares_of_the_lowest_empty_state_percent": {"Se 4p": 38, "Ge 4s": 25, "H 1s": 12, "O 2p": 3, "the rest": 21}}, "structure": {"cell": {"a": 12.746, "b": 10.876, "c": 8.043, "beta": 107.72}, "sites": [["Na", "4c", 0.1445, 0, 0.5898], ["Na", "4c", 0.1659, 0.2955, 0.3211], ["Ge", "2a", 0, 0.7152, 0], ["O", "4c", 0.0072, 0.0229, 0.3069], ["O", "4c", 0.0298, 0.2836, 0.8159], ["O", "4c", 0.141, 0.7858, 0.5533], ["O", "4c", 0.1416, 0.2147, 0.5785], ["O", "4c", 0.1709, 0.151, 0.0929], ["O", "4c", 0.1869, 0.4916, 0.4779], ["O", "4c", 0.2229, 0.437, 0.1416], ["H", "4c", 0.0386, 0.9674, 0.2379], ["H", "4c", 0.0104, 0.1042, 0.2604], ["H", "4c", 0.0404, 0.3729, 0.8294], ["H", "4c", 0.0823, 0.247, 0.9199], ["H", "4c", 0.091, 0.2439, 0.6399], ["H", "4c", 0.1034, 0.7298, 0.6119], ["H", "4c", 0.1139, 0.7662, 0.4297], ["H", "4c", 0.1213, 0.5334, 0.4025], ["H", "4c", 0.1514, 0.0636, 0.0845], ["H", "4c", 0.1693, 0.4898, 0.0599], ["H", "4c", 0.1804, 0.4984, 0.5941], ["H", "4c", 0.213, 0.241, 0.6592], ["H", "4c", 0.248, 0.1506, 0.095], ["H", "4c", 0.2345, 0.9022, 0.9306], ["Se", "4c", 0.0484, 0.5893, 0.7946], ["Se", "4c", 0.1504, 0.8408, 0.1378]], "relaxed_in": "r²SCAN+rVV10", "starting_structure": "a measured one from the Crystallography Open Database"}, "ground_state": {"method": "r²SCAN+rVV10", "program": "our DFT code", "energy_above_hull_meV_per_atom": 0, "magnetic_order": "none"}, "notes_on_the_results": {"notes": ["What a shell has below the lowest energy that is counted, as in the 2s bands of N, O and F, is left out, so its count can be short. That limit may run through a band here, so the marks and centres of Ge 4p may depend on it.", "The remaining notes are on the crystal's structure and ground state.", "Its volume ends 5% smaller than in the measured structure from which it began. The calculation leaves out thermal and zero-point expansion."]}, "run_times": {"this_property": ["Our DFT code, r²SCAN+rVV10 single point with density of states (51 atoms, 36 k-points, 392-point k-mesh for the density of states): 2.4 min on 16 vCPUs (AMD EPYC)."]}}